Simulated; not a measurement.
{"material": "amorphous As₃₈Se₆₂", "family": "infrared chalcogenide glasses", "design": {"base": "As", "second": "Se", "second_percent": 62, "third": null, "third_percent": 0, "fourth": null, "fourth_percent": 0}, "nominal_atomic_percent": {"As": 38.0, "Se": 62.0}, "method": "One cell of this glass, which learned potentials quenched from the melt and DFT then relaxed. One cell's values scatter about the glass's. The melts were cooled under a load, which was chosen to bring six trial glasses near their measured densities. So fast a quench leaves more disorder than a real glass has, and the composition may really crystallise or unmix. VASP then calculated the cells in r²SCAN+rVV10 at one k-point, without spin. A cell counts as relaxed if no force is over 0.15 eV/Å. A learned potential proposes how the ions follow a strain or a field, and directions in which it slides are pinned. That can leave one cell's modulus a fifth too high. The moduli are Voigt's averages, an upper bound. Neighbours are counted within 0.4 Å of the sum of their covalent radii but not across four-membered rings, and their means are over the atoms. The mean bond length averages each kind of bond's median. The formation energy is from the elements' crystals and molecules, whose runs had their own cutoff and k-meshes, with no correction. The electrons' responses are plain r²SCAN's. The spectrum is of independent electrons on a finer mesh, with the empty bands raised by HSE06's shift. Tauc's line is fitted where α is 100,000 to 400,000 per cm. The index is at 1550 nm, from that spectrum alone. The index leaves out the defects' absorption, below the Tauc gap or under 0.25 eV in r²SCAN. A nearly gapless cell's index can be a fifth from the others'.", "check_against_measurements": {"summary": "Against measurements on chalcogenide films and glasses, this method's mean error, and its root-mean-square error in a change, were: density 3% low and 4% (32 cases, and 1 with no value); Young's modulus 14% low and 20% (32 cases); index 7% high and 11% (18 cases); dielectric constant κ 4% high and 24% (8 cases, and 2 with no value); Tauc gap 22% low and 29% (27 cases). Over amorphous materials of all sorts, they were 1% high and 2% for 50 bond lengths, and 1% high and 13% for 53 coordination numbers. Between like materials the Tauc gap did no better than predicting no change. There were too few cases to judge dielectric constant κ. No formation energy or thermal conductivity was compared.", "properties": {"density": {"bar": "met", "least_change_taken_as_resolved": "10%"}, "Young's modulus": {"bar": "missed, with an error in a change of 20%, against a bar of 13% and 44% for predicting no change", "least_change_taken_as_resolved": "22%"}, "refractive index": {"bar": "missed, with an error in a change of 11%, against a bar of 3.5% and 22% for predicting no change", "least_change_taken_as_resolved": "13%"}, "mean bond length": {"bar": "missed, with an error in a change of 2.7% among films, against a bar of 2% and 22% for predicting no change", "least_change_taken_as_resolved": "4%"}, "mean coordination number": {"bar": "missed, with an error in a change of 13% (15% among films), against a bar of 10% and 69% for predicting no change", "least_change_taken_as_resolved": "17%"}}, "failed": {"Tauc gap, between like materials": "an error in a change of 29%, against a bar of 9% and 24% for predicting no change"}}, "atoms_in_the_cell": {"As": 38, "Se": 62}, "density_g_per_cm3": 4.439, "youngs_modulus_gpa": 14.437, "mean_coordination": 2.38, "mean_bond_length_angstrom": 2.43, "formation_energy_ev_per_atom": -0.027, "static_dielectric_constant": 11.216, "refractive_index": 2.879, "tauc_gap_ev": 1.535, "bulk_modulus_gpa": 13.817, "shear_modulus_gpa": 5.445, "electronic_dielectric_constant": 7.869, "hse06_gap_between_levels_at_gamma_ev": 1.692, "failures": [], "structure_from_the_learned_potential": {"cubic_cell_side_angstrom": 14.31, "positions_angstrom": {"As": [[13.094, 12.708, 9.954], [13.119, 6.032, 12.003], [5.704, 4.993, 3.099], [0.511, 7.222, 9.517], [0.002, 1.551, 10.294], [9.022, 2.032, 10.208], [10.4, 3.965, 5.959], [1.649, 11.99, 3.387], [4.289, 10.436, 9.409], [5.436, 13.207, 10.542], [2.334, 5.053, 12.667], [8.085, 12.409, 12.708], [9.552, 0.234, 7.094], [10.366, 7.575, 6.199], [1.476, 2.28, 6.997], [13.858, 11.131, 6.541], [12.661, 0.921, 5.152], [5.136, 0.282, 0.38], [7.754, 13.053, 6.334], [1.136, 2.749, 0.538], [11.158, 10.555, 1.707], [7.166, 7.377, 5.191], [12.195, 1.03, 1.896], [10.612, 9.711, 12.46], [2.979, 14.172, 3.099], [10.433, 11.373, 5.104], [8.847, 9.072, 9.373], [4.636, 5.865, 7.314], [12.44, 2.724, 13.072], [8.804, 4.099, 2.903], [4.333, 10.607, 1.389], [13.784, 9.479, 13.628], [4.086, 7.713, 10.125], [7.567, 10.273, 2.826], [7.094, 6.235, 10.888], [8.953, 1.546, 13.787], [4.836, 0.562, 7.418], [5.51, 3.868, 13.101]], "Se": [[10.715, 1.341, 3.779], [13.14, 0.383, 8.539], [12.387, 11.341, 13.012], [2.221, 1.868, 9.234], [4.144, 5.331, 9.715], [5.809, 8.081, 11.792], [6.005, 8.886, 1.479], [4.936, 6.873, 4.41], [5.435, 2.351, 9.038], [6.015, 2.572, 0.814], [0.549, 5.075, 14.301], [6.96, 9.785, 5.114], [0.501, 4.935, 4.85], [11.201, 4.515, 12.007], [11.008, 0.806, 12.668], [7.192, 3.956, 4.724], [2.966, 9.269, 14.207], [7.436, 1.392, 11.89], [7.646, 5.033, 12.914], [10.687, 5.246, 3.919], [7.572, 3.219, 8.659], [1.315, 10.968, 14.047], [12.184, 11.871, 3.547], [6.69, 7.123, 7.576], [9.629, 8.961, 2.77], [2.434, 2.603, 12.809], [0.145, 4.949, 10.331], [10.063, 10.888, 10.469], [5.708, 11.952, 12.619], [12.551, 2.986, 6.441], [11.206, 12.801, 6.977], [1.973, 8.13, 11.276], [7.62, 6.012, 2.016], [14.179, 1.344, 3.251], [6.548, 0.748, 5.782], [14.263, 8.754, 6.083], [0.275, 13.821, 11.53], [3.542, 1.835, 5.84], [2.751, 3.218, 2.346], [10.945, 5.68, 7.565], [1.475, 12.432, 5.763], [6.369, 11.571, 9.018], [2.955, 7.737, 7.217], [12.664, 7.859, 10.429], [1.55, 4.733, 6.95], [2.119, 5.301, 3.191], [9.349, 7.213, 10.848], [5.356, 13.763, 2.627], [8.759, 12.862, 4.168], [11.813, 3.271, 1.036], [3.182, 12.523, 9.972], [8.898, 14.103, 9.354], [10.76, 9.193, 7.895], [12.336, 8.206, 4.875], [2.642, 0.109, 0.72], [3.911, 9.868, 7.096], [3.302, 10.244, 3.533], [0.293, 11.09, 8.856], [12.826, 8.853, 1.475], [8.307, 13.74, 0.462], [8.624, 10.304, 13.732], [4.209, 5.626, 14.132]]}}, "structure_relaxed_by_dft": {"cubic_cell_side_angstrom": 14.255, "positions_angstrom": {"As": [[13.367, 12.543, 9.765], [12.921, 6.115, 11.905], [5.556, 4.906, 2.992], [0.678, 7.057, 9.568], [0.088, 1.405, 10.045], [9.0, 2.146, 10.303], [10.257, 3.859, 5.899], [1.692, 11.853, 3.401], [5.207, 10.602, 9.484], [4.868, 13.297, 11.247], [2.318, 4.972, 12.53], [8.149, 12.334, 12.704], [9.417, 0.17, 7.132], [10.227, 7.406, 6.147], [1.505, 2.563, 6.939], [13.779, 10.854, 6.525], [12.306, 0.675, 5.054], [5.013, 0.252, 0.376], [7.529, 12.844, 6.697], [1.055, 2.738, 0.497], [11.193, 10.499, 1.71], [7.098, 7.326, 4.975], [12.224, 1.162, 1.741], [10.694, 9.66, 12.27], [3.018, 14.074, 3.231], [10.248, 11.281, 5.132], [8.693, 9.088, 9.304], [4.326, 6.41, 7.094], [12.316, 2.821, 12.908], [8.7, 3.941, 2.788], [4.347, 10.556, 1.43], [13.834, 9.416, 13.602], [3.993, 8.035, 10.329], [7.681, 10.253, 2.704], [6.991, 6.173, 10.855], [8.779, 1.531, 13.722], [4.431, 0.664, 7.492], [5.459, 3.785, 13.045]], "Se": [[10.534, 1.159, 3.46], [13.857, 0.037, 8.13], [12.468, 11.25, 12.856], [2.212, 2.411, 9.259], [3.946, 5.802, 9.479], [5.83, 7.998, 11.921], [6.142, 8.937, 1.332], [4.856, 6.916, 4.195], [5.389, 2.267, 9.134], [5.984, 2.501, 0.821], [0.501, 5.067, 14.127], [7.01, 9.737, 4.965], [0.211, 5.002, 4.658], [11.028, 4.575, 11.822], [10.909, 0.86, 12.656], [7.048, 3.767, 4.573], [3.02, 9.13, 14.216], [7.327, 1.203, 11.783], [7.65, 4.857, 12.795], [10.573, 5.103, 3.848], [7.554, 2.789, 8.432], [1.439, 10.893, 14.0], [12.037, 11.83, 3.604], [6.606, 7.075, 7.369], [9.656, 8.835, 2.639], [2.431, 2.483, 12.785], [0.11, 4.855, 10.439], [9.991, 10.903, 10.361], [5.844, 11.645, 12.75], [12.263, 2.683, 6.462], [10.967, 12.531, 7.096], [1.869, 7.955, 11.544], [7.494, 5.86, 1.895], [13.994, 1.286, 3.386], [6.082, 0.296, 5.815], [14.173, 8.512, 5.954], [0.598, 13.692, 11.361], [3.684, 2.406, 5.948], [2.601, 3.236, 2.345], [10.951, 5.555, 7.486], [1.461, 12.155, 5.792], [6.356, 12.795, 9.364], [3.085, 8.621, 7.214], [12.72, 7.811, 10.129], [1.218, 4.972, 6.776], [1.925, 5.337, 3.1], [9.202, 7.21, 10.753], [5.374, 13.675, 2.602], [8.545, 12.898, 4.478], [11.791, 3.421, 0.941], [3.252, 11.731, 10.406], [10.026, 0.126, 9.468], [10.588, 9.064, 7.824], [12.16, 8.146, 4.818], [2.566, 0.133, 0.867], [4.576, 10.398, 7.153], [3.389, 10.149, 3.607], [0.388, 10.685, 8.793], [12.904, 8.824, 1.531], [8.295, 13.662, 0.529], [8.802, 10.214, 13.679], [4.198, 5.553, 14.07]]}}, "run_times": ["melt and quench on a learned NEP in LAMMPS, and an anneal on PET-MAD-S 1.6, 6 runs (100 atoms): 657 to 1,009 s each on 4 vCPUs (AMD EPYC, Intel Xeon).", "r²SCAN+rVV10 relaxation in VASP, 6 runs (100 atoms): 292 to 2,862 s each on 16 vCPUs (AMD EPYC, Intel Xeon).", "r²SCAN response to a field in VASP, 3 runs (100 atoms): 1,009 to 1,067 s each on 16 vCPUs (Intel Xeon).", "r²SCAN+rVV10 force constants in VASP, 3 runs (100 atoms): 443 to 638 s each on 16 vCPUs (AMD EPYC, Intel Xeon).", "r²SCAN+rVV10 elastic constants in VASP, 6 runs (100 atoms): 639 to 935 s each on 16 vCPUs (AMD EPYC, Intel Xeon).", "HSE06 levels in VASP, 4 runs (100 atoms): 150 to 204 s each on 16 vCPUs (Intel Xeon).", "r²SCAN optical spectrum in VASP, 4 runs (100 atoms): 371 to 1,327 s each on 16 vCPUs (AMD EPYC, Intel Xeon).", "r²SCAN response to a field in VASP, with no result: 55 s on 16 vCPUs (Intel Xeon)."]}